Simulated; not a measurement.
{"step": "H2* → 2 H*", "face": "CsCl-type RuSi(110)", "about": "Part of a network of reactions for the thermal atomic layer deposition of RuSi on itself. The slab was cut from the crystal at rev-vdW-DF2's lattice (a = 2.931 Å), and is 6.3 Å thick, with its lowest 50% of atoms held and Ru and Si outermost. In rev-vdW-DF2 it had the lowest surface energy of 8 endings of 5 low-index faces that aren't polar, each in its smallest cell, at chemical potentials midway between those of the film's equilibria with its two neighbouring solids. In rev-vdW-DF2's tests of this slab with Cl, CO and an adatom, a finer k-mesh than the energies' moved an energy of adsorption by up to 0.03 eV (1.5%), a wider cell (where the site was the same) by 0.02 eV (1.1%), and more held layers by 0.04 eV (2.2%), where the percentages are of those energies' mean size. The film is taken to be this form of the crystal, though it may grow in another, or be amorphous.", "method": "Plane-wave PAW DFT in our DFT code. rev-vdW-DF2 made the structures and vibrations, from starts that learned potentials proposed, and r²SCAN+rVV10, optB88-vdW and RPBE are single points on those structures. optB88-vdW is close kin to rev-vdW-DF2, so their agreement shows little, and RPBE has no dispersion, so it binds large fragments too weakly. A star marks what is adsorbed. Each fragment is alone in its cell on a clean face, where a film that grows is crowded and rough. Energies are electronic, with no zero-point energy unless they say so. The slab is Ru32Si32, with its lowest 32 atoms held, in a cell of 0.97 nm² by 20 Å, with a dipole correction. Its k-mesh is 2×2 shifted for structures and 3×3 for energies, which are extrapolated from a Gaussian smearing of 0.2 eV. Each energy had a search for lower electronic states. rev-vdW-DF2's also tested for a magnet, and the other methods have spin only where it found one. Wavenumbers are with the slab held still, so by the reduced mass the stretch of a bond to one of its atoms is too low, by up to about half where that atom is much the lighter. Reactants and products are each at their lowest found, and apart, from runs that aren't among those timed here. For a metal complex that any cycle doses, a whole silane, H2, O2, O3 and N2O, that is only among the forms in which it lands from the gas. Free molecules and solids were relaxed in rev-vdW-DF2 too, in cells and meshes of their own, and each method has one cutoff for them and the slab. Atoms count as bonded within 1.22 times the sum of their covalent radii plus 0.1 Å, and hollows of different stacking aren't told apart.", "search": "The learned potential PET-MAD began 18 scans and 40 guesses with the bonds half made, and refined the lowest, which it also tried at 24 other places. Another learned potential climbed from 32 copies of the lowest tops. DFT tried 1 of the lowest paths, and a lower one may exist. Moves between sites and conformers are taken to be faster than the step. One calculator jumped between all these structures, which is the likely cause of any warning on its trajectory's energy.", "known_errors": ["Against 15 barriers of small molecules on Ru, Rh, Ir and NiAl, derived from measurements (three are those of functionals that match molecular beams, one of them RPBE), the mean absolute error was 0.41 eV (46% of the mean size) in rev-vdW-DF2, 0.50 (55%) in r²SCAN+rVV10, 0.35 (39%) in optB88-vdW and 0.16 (18%) in RPBE. On average rev-vdW-DF2 put the 7 from the gas 0.56 eV (77%) too low, the 5 splittings on the surface 0.29 eV (31%) too low and the 3 recombinations 0.28 eV (22%) too high. In rev-vdW-DF2, 29 differences between them of over 0.2 eV (0.87 on average) were 58% off, and 86% had the right sign. So rev-vdW-DF2 missed our pass mark (0.2 eV and 25%, with differences under 50% off and 85% right in sign). RPBE met it. Trends between faces are barely tested. No measured case had a halogen, a precursor or a large ligand, or was on Mo or a silicide.", "A random 162 steps were searched again on PET-MAD alone, about three times as hard and from another seed. In rev-vdW-DF2 its top was over 0.1 eV lower (about 14% of a typical barrier) in 24, and that much higher in 11. Only 10 of the lower ones were converged saddles that lead to the products, and those were at most 0.5 eV lower.", "As a test of the program alone, VASP made r²SCAN+rVV10 single points on the same structures for 1099 steps of smaller fragments without spin. Its barriers differed from our DFT code's by a mean 0.004 eV (0.6% of their mean size), and by at most 0.03."], "outcome": "The top is a saddle that was converged on DFT's forces, with a negative curvature along its mode. DFT relaxations from its two sides gave the structures before and after it. Those could stop at 0.05 eV/Å, so either may be a shelf and no true minimum.", "top_above_the_reactants_eV": {"rev-vdW-DF2": 0.09, "r²SCAN+rVV10": 0.09, "optB88-vdW": 0.12, "RPBE": 0.1, "range": "0.03 eV, of values near zero (0.03 eV without RPBE)"}, "top_above_the_free_molecule_eV": {"rev-vdW-DF2": -0.25, "r²SCAN+rVV10": -0.39, "optB88-vdW": -0.14, "RPBE": -0.03, "range": "0.36 eV, 178% of their mean size (0.25 eV without RPBE)", "signs": "too near zero to tell"}, "reaction_energy_eV": {"rev-vdW-DF2": -0.1, "r²SCAN+rVV10": -0.07, "optB88-vdW": -0.12, "RPBE": -0.05, "range": "0.07 eV, of values near zero (0.05 eV without RPBE)", "signs": "agree"}, "rates": {"about": "By transition-state theory, at kT/h over the highest in free energy of the top and the two sides, with no tunnelling, diffusion or count of equivalent paths. Where two fragments meet, a constant is per site, and is to be multiplied by both coverages. The adsorbate's atoms vibrate harmonically on a rigid slab, with imaginary modes and those under 50 cm⁻¹ raised to that, which understates the entropy of what is loosely bound.", "°C": [200, 300, 400], "forward": {"rev-vdW-DF2_zero_point_change_to_the_top_eV": -0.07, "rev-vdW-DF2_prefactor_over_the_top_at_300_°C_per_s": "9.0e+12", "log10_rate_constant_per_s": {"rev-vdW-DF2": [12.7, 12.8, 12.8], "r²SCAN+rVV10": [12.7, 12.8, 12.8], "optB88-vdW": [12.4, 12.5, 12.6], "RPBE": [12.6, 12.7, 12.8], "range": [0.3, 0.3, 0.2], "range_without_RPBE": [0.3, 0.3, 0.2]}}, "backward": {"rev-vdW-DF2_zero_point_change_to_the_top_eV": -0.01, "rev-vdW-DF2_prefactor_over_the_top_at_300_°C_per_s": "6.7e+12", "log10_rate_constant_per_s": {"rev-vdW-DF2": [10.9, 11.2, 11.5], "r²SCAN+rVV10": [11.2, 11.5, 11.7], "optB88-vdW": [10.4, 10.9, 11.2], "RPBE": [11.3, 11.6, 11.8], "range": [0.9, 0.7, 0.6], "range_without_RPBE": [0.8, 0.6, 0.5]}}, "from_the_gas": {"about": "Of an ideal gas that is trapped at every collision, and then either leaves or takes this step, on 15 sites a nm².", "collisions_per_site_and_s_at_10_Pa": [57000.0, 52000.0, 48000.0], "log10_chance_per_collision": {"rev-vdW-DF2": [0.0, -0.1, -0.1], "r²SCAN+rVV10": [0.0, 0.0, 0.0], "optB88-vdW": [-0.3, -0.5, -0.6], "RPBE": [-1.3, -1.3, -1.3], "range": [1.3, 1.3, 1.3], "range_without_RPBE": [0.3, 0.5, 0.6]}}}, "in_rev-vdW-DF2": {"apart": {"H2*": "H to 1 Ru (×2)", "H*": "H to 1 Ru"}, "along_the_path": {"before": {"eV_against_the_top_on_the_structures_mesh": -0.1, "parting_H1–H2_Å": 0.89, "bonded": "H to 1 Ru (×2)"}, "top": {"eV_against_the_top_on_the_structures_mesh": 0.0, "parting_H1–H2_Å": 1.32, "bonded": "H to 1 Ru (×2)"}, "after": {"eV_against_the_top_on_the_structures_mesh": -0.03, "parting_H1–H2_Å": 1.76, "bonded": "H to 1 Ru (×2)"}}, "at_the_top": {"bonds_to_the_slab_Å": {"H1–Ru(s)": [1.64], "H2–Ru(s)": [1.64]}, "bader_charge_e": -0.12, "bader_charges_e": {"H1": -0.06, "H2": -0.06}, "work_function_eV": {"clean": 5.14, "with_it": 4.99}, "d_band_centre_of_the_bonded_atoms_when_clean_eV": -1.33, "largest_move_of_a_slab_atom_Å": 0.17, "wavenumbers_cm-1": "645i 260 357 443 1888 1949", "structure_Å": "H1 0.00 0.00 1.52; H2 -1.08 0.77 1.52; Ru(s) -0.54 0.38 0.03"}}, "run_times": ["a search for a fragment's poses with the learned potential PET-MAD (66 atoms): 206 s on 16 vCPUs (AMD EPYC).", "a search for a step's saddles with the learned potential PET-MAD (66 atoms): 411 s on 16 vCPUs (AMD EPYC).", "rev-vdW-DF2 search for a saddle and its ends in our DFT code, with the learned potential PET-MAD choosing the steps (66 atoms): 206 s on 16 vCPUs (AMD EPYC).", "rev-vdW-DF2 relaxation of a slab in our DFT code (64 atoms): 22 s on 16 vCPUs (AMD EPYC).", "rev-vdW-DF2 single point on a slab in our DFT code, with a search for lower electronic states, 3 runs (64 to 66 atoms): 17 to 193 s each on 16 vCPUs (AMD EPYC).", "r²SCAN+rVV10 single point on a slab in our DFT code, with a search for lower electronic states, 2 runs (64 to 66 atoms): 95 to 117 s each on 16 vCPUs (AMD EPYC, Intel Xeon).", "optB88-vdW single point on a slab in our DFT code, with a search for lower electronic states, 2 runs (64 to 66 atoms): 28 to 31 s each on 16 vCPUs (AMD EPYC).", "RPBE single point on a slab in our DFT code, with a search for lower electronic states, 2 runs (64 to 66 atoms): 24 to 29 s each on 16 vCPUs (AMD EPYC).", "searches for saddles and their ends with a learned potential, and not DFT (66 atoms): 22 s on one shared H100.", "rev-vdW-DF2 force constants of an adsorbate by finite differences in our DFT code (66 atoms): 126 s on 16 vCPUs (AMD EPYC)."]}